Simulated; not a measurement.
{"material": "amorphous Zr₁O₁.₂₂N₀.₅₂ on SiGe", "family": "amorphous insulators on silicon, germanium and other cubic channels", "design": {"channel": "SiGe", "host": "Zr", "guest": null, "share": 0.3, "nitrogen": 0.3}, "what": "one periodic stack of amorphous Zr₁O₁.₂₂N₀.₅₂ and SiGe(001), with two interfaces", "formula": "Zr45Ge44N28O64Si44", "method": "A stack is periodic, with two abrupt interfaces on SiGe(001), and has no native oxide, interlayer, hydrogen or fixed charge. The insulator has just enough extra anions to take the electrons of the faces' cut bonds. The channel is an unstrained, ordered cell of eight atoms, and not a random alloy. The insulator was melted and quenched between the faces by the learned potential PET-MAD, with every mass set to 25 u, under restraints that keep the channel whole, its back bonds free of anions, the anions apart and the film unpolarised. Then r²SCAN relaxed it for up to about eight steps at one k-point, with the channel's inner planes held, and lined up the two sides by the potentials at their atoms. The insulator's edges are medians over 6 cells of the glass alone, which PET-MAD quenched and r²SCAN relaxed. They are from PBE0 with 1/ε∞ of exact exchange, in one snapshot of PET-MAD's zero-point and 300 K vibrations. The channel's edges are HSE06's at r²SCAN's lattice, with the valence edge raised as spin–orbit coupling raises r²SCAN's. The code is our DFT code, but for the channel's lattice and spin–orbit shift and the glass's ε∞, which are VASP's.", "check_against_measurements": {"summary": "This method failed its check, against internal photoemission from one group on 12 channels and photoemission from seven groups on silicon. Between channels, a change in the insulator's conduction edge over the channel's valence edge was 0.68 eV off (root mean square), where 0.5 was allowed and predicting no change gives 0.70. A change of insulator was 0.69 eV off for electrons, against 0.64, and 0.87 for holes, against 0.92. Without silica, both were about twice as far off as predicting no change. Against internal photoemission, the conduction edges of insulators other than silica lay 0.5 eV too low on silicon, on average, and 0.5 eV too high on germanium. Barriers for holes were 0.7 eV too high on average, and Al₂O₃'s and HfO₂'s on silicon 0.9 to 2.3 eV too high. Nine of the alloy channels weren't compared, SiGe among them. The channel's gap, which the barrier for electrons subtracts, is unchecked, as are the density, the permittivity and the bonds.", "properties": {}}, "caveats": ["The potential feels no long-range field, and it sets where the ions near the interface end up, and so the interface's dipole. Melting eight pairs again in r²SCAN moved their mean barriers by up to 0.7 eV, and the standard errors leave that out.", "A stack has a gap if r²SCAN gives it over 0.3 eV at its one k-point. The others are averaged in, and the mean is unsound if they are the majority.", "By our own rule, a cell is partly crystallised if its cations' strongest Bragg peak is over half a perfect crystal's. Glassy ones have 0.15 to 0.4 of it, and some lie between.", "The hybrid's gaps of these glasses can miss those of real films by about 2 eV either way. Silica's is 9.9 eV against a measured 8.9 (Afanas'ev and Stesmans, 2000)."], "this_stack": {"electron_barrier_ev": 1.474, "hole_barrier_ev": 1.586, "r2scan_gap_at_one_k_point_ev": 1.095}, "mean_of_all_stacks": {"electron_barrier_ev": 1.036, "hole_barrier_ev": 2.025, "percent_with_a_gap": 100.0}, "partly_crystallised": false, "strongest_bragg_peak_of_the_cations": 0.266, "mean_atom_of_the_channel_faces": {"bonds_to_insulator_anions": 2.0, "bonds_to_insulator_cations": 0.0, "bonds_along_the_face": 0.0, "share_with_under_four_bonds": 0.0}, "largest_force_left_ev_angstrom": 0.098, "quench_ps": 13.8, "structure_from_learned_potential": {"lattice_angstrom": [[11.106, 0.0, 0.0], [0.0, 11.106, 0.0], [0.0, 0.0, 30.93]], "sites_fractional": [["Si", 0.9984, 0.0244, 0.4429], ["Ge", 0.2342, 0.2262, 0.4565], ["Si", 0.0429, 0.5095, 0.452], ["Ge", 0.2244, 0.7418, 0.449], ["Si", 0.5268, 0.0156, 0.4531], ["Ge", 0.7113, 0.2559, 0.45], ["Si", 0.5004, 0.5216, 0.4386], ["Ge", 0.7196, 0.7294, 0.4564], ["Si", 0.1313, 0.3709, 0.4051], ["Ge", 0.379, 0.1171, 0.4091], ["Si", 0.1098, 0.8802, 0.404], ["Ge", 0.3729, 0.6478, 0.3996], ["Si", 0.6062, 0.3777, 0.3989], ["Ge", 0.8678, 0.1457, 0.4034], ["Si", 0.6269, 0.8773, 0.4062], ["Ge", 0.8844, 0.6214, 0.4125], ["Si", 0.005, 0.2554, 0.359], ["Ge", 0.2474, 0.9985, 0.3611], ["Si", 0.9968, 0.7462, 0.3609], ["Ge", 0.2505, 0.502, 0.3595], ["Si", 0.4934, 0.2423, 0.3587], ["Ge", 0.7496, 0.0034, 0.3602], ["Si", 0.509, 0.7595, 0.3578], ["Ge", 0.7511, 0.5024, 0.3616], ["Si", 0.1223, 0.125, 0.3142], ["Ge", 0.3778, 0.375, 0.3142], ["Si", 0.1223, 0.625, 0.3142], ["Ge", 0.3778, 0.875, 0.3142], ["Si", 0.6223, 0.125, 0.3142], ["Ge", 0.8778, 0.375, 0.3142], ["Si", 0.6223, 0.625, 0.3142], ["Ge", 0.8778, 0.875, 0.3142], ["Si", 0.0027, 0.0, 0.2693], ["Ge", 0.2472, 0.25, 0.2693], ["Si", 0.0027, 0.5, 0.2693], ["Ge", 0.2472, 0.75, 0.2693], ["Si", 0.5027, 0.0, 0.2693], ["Ge", 0.7472, 0.25, 0.2693], ["Si", 0.5027, 0.5, 0.2693], ["Ge", 0.7472, 0.75, 0.2693], ["Si", 0.1223, 0.375, 0.2244], ["Ge", 0.3778, 0.125, 0.2244], ["Si", 0.1223, 0.875, 0.2244], ["Ge", 0.3778, 0.625, 0.2244], ["Si", 0.6223, 0.375, 0.2244], ["Ge", 0.8778, 0.125, 0.2244], ["Si", 0.6223, 0.875, 0.2244], ["Ge", 0.8778, 0.625, 0.2244], ["Si", 0.0027, 0.25, 0.1795], ["Ge", 0.2472, 0.0, 0.1795], ["Si", 0.0027, 0.75, 0.1795], ["Ge", 0.2472, 0.5, 0.1795], ["Si", 0.5027, 0.25, 0.1795], ["Ge", 0.7472, 0.0, 0.1795], ["Si", 0.5027, 0.75, 0.1795], ["Ge", 0.7472, 0.5, 0.1795], ["Si", 0.1223, 0.125, 0.1347], ["Ge", 0.3778, 0.375, 0.1347], ["Si", 0.1223, 0.625, 0.1347], ["Ge", 0.3778, 0.875, 0.1347], ["Si", 0.6223, 0.125, 0.1347], ["Ge", 0.8778, 0.375, 0.1347], ["Si", 0.6223, 0.625, 0.1347], ["Ge", 0.8778, 0.875, 0.1347], ["Si", 0.003, 0.003, 0.0888], ["Ge", 0.2482, 0.2478, 0.0885], ["Si", 0.0047, 0.5004, 0.088], ["Ge", 0.242, 0.7531, 0.0893], ["Si", 0.5039, 0.0023, 0.088], ["Ge", 0.7512, 0.2461, 0.0868], ["Si", 0.5091, 0.494, 0.094], ["Ge", 0.7502, 0.7515, 0.089], ["Si", 0.1245, 0.373, 0.0427], ["Ge", 0.3795, 0.1256, 0.0414], ["Si", 0.1209, 0.882, 0.0423], ["Ge", 0.383, 0.619, 0.0545], ["Si", 0.6237, 0.381, 0.0456], ["Ge", 0.8875, 0.1254, 0.0399], ["Si", 0.6313, 0.8835, 0.0438], ["Ge", 0.8915, 0.6373, 0.0434], ["Si", 0.028, 0.2366, 0.995], ["Ge", 0.2313, 0.0173, 0.9918], ["Si", 0.9968, 0.7745, 0.9943], ["Ge", 0.2818, 0.4836, 0.0035], ["Si", 0.4853, 0.2764, 0.002], ["Ge", 0.7788, 0.9808, 0.9925], ["Si", 0.5049, 0.7415, 0.0127], ["Ge", 0.7378, 0.529, 0.0029], ["O", 0.5492, 0.9562, 0.7515], ["O", 0.1011, 0.1137, 0.4656], ["O", 0.9637, 0.3201, 0.9586], ["O", 0.3969, 0.7902, 0.9826], ["Zr", 0.6038, 0.4945, 0.5277], ["Zr", 0.3491, 0.4, 0.9031], ["Zr", 0.2831, 0.7318, 0.9345], ["Zr", 0.6244, 0.2026, 0.5472], ["O", 0.5281, 0.4511, 0.9076], ["N", 0.7173, 0.3299, 0.5035], ["N", 0.4753, 0.1391, 0.5862], ["Zr", 0.9558, 0.842, 0.6456], ["Zr", 0.384, 0.0189, 0.6205], ["O", 0.1035, 0.945, 0.5331], ["O", 0.0107, 0.176, 0.7943], ["O", 0.4267, 0.4716, 0.4808], ["Zr", 0.3838, 0.8646, 0.7674], ["Zr", 0.5247, 0.7822, 0.8497], ["N", 0.965, 0.4328, 0.5978], ["N", 0.3021, 0.5145, 0.7498], ["O", 0.7855, 0.4076, 0.8103], ["N", 0.6642, 0.7258, 0.7078], ["N", 0.4754, 0.2997, 0.7189], ["N", 0.7038, 0.0381, 0.5604], ["O", 0.6155, 0.7807, 0.5983], ["Zr", 0.6809, 0.0668, 0.6298], ["O", 0.7485, 0.0981, 0.8538], ["N", 0.4868, 0.7236, 0.7886], ["N", 0.0528, 0.01, 0.6989], ["O", 0.9415, 0.5528, 0.871], ["Zr", 0.4729, 0.5935, 0.7412], ["O", 0.506, 0.3586, 0.5523], ["O", 0.2659, 0.4463, 0.5608], ["N", 0.977, 0.2356, 0.6765], ["O", 0.5989, 0.6428, 0.9896], ["O", 0.2084, 0.3263, 0.6288], ["O", 0.9881, 0.4332, 0.492], ["N", 0.2583, 0.2285, 0.5149], ["N", 0.8266, 0.6817, 0.7725], ["Zr", 0.1353, 0.4904, 0.6072], ["N", 0.857, 0.6758, 0.6404], ["O", 0.4268, 0.3489, 0.6324], ["Zr", 0.6086, 0.4309, 0.8433], ["O", 0.2429, 0.305, 0.8004], ["N", 0.7382, 0.4436, 0.6829], ["O", 0.5296, 0.2618, 0.8366], ["O", 0.3934, 0.4591, 0.8393], ["Zr", 0.3257, 0.3976, 0.6848], ["N", 0.7486, 0.0372, 0.9386], ["O", 0.6384, 0.6058, 0.8554], ["N", 0.0835, 0.7241, 0.953], ["O", 0.7847, 0.5418, 0.5383], ["O", 0.6096, 0.1303, 0.4721], ["Zr", 0.8696, 0.0908, 0.7043], ["O", 0.2045, 0.8216, 0.7568], ["O", 0.9548, 0.2681, 0.8695], ["O", 0.1812, 0.4203, 0.8755], ["Zr", 0.0335, 0.3205, 0.7418], ["O", 0.3716, 0.8617, 0.5825], ["N", 0.6662, 0.8912, 0.8271], ["N", 0.6831, 0.1749, 0.6869], ["O", 0.2823, 0.5446, 0.9488], ["O", 0.2017, 0.7086, 0.8756], ["Zr", 0.6172, 0.6143, 0.9211], ["O", 0.5661, 0.449, 0.7755], ["O", 0.8835, 0.8586, 0.9778], ["O", 0.1694, 0.6445, 0.5679], ["Zr", 0.5683, 0.0608, 0.8162], ["Zr", 0.296, 0.5756, 0.5177], ["Zr", 0.5899, 0.4216, 0.636], ["O", 0.0939, 0.6282, 0.7954], ["Zr", 0.194, 0.8236, 0.5658], ["O", 0.6734, 0.1774, 0.7793], ["O", 0.9064, 0.9659, 0.4773], ["O", 0.0501, 0.4021, 0.8038], ["Zr", 0.7717, 0.679, 0.5838], ["Zr", 0.9188, 0.5458, 0.7995], ["N", 0.7238, 0.2843, 0.5999], ["Zr", 0.1151, 0.1224, 0.5375], ["Zr", 0.6499, 0.1685, 0.9105], ["N", 0.0015, 0.7529, 0.7062], ["O", 0.6159, 0.5929, 0.4636], ["O", 0.1925, 0.5437, 0.6675], ["O", 0.6656, 0.7898, 0.9076], ["O", 0.8958, 0.8227, 0.5761], ["O", 0.4706, 0.6411, 0.5358], ["O", 0.4426, 0.6978, 0.9034], ["N", 0.3277, 0.0905, 0.6791], ["Zr", 0.3261, 0.0394, 0.8822], ["Zr", 0.8598, 0.3421, 0.6429], ["O", 0.1249, 0.1378, 0.9761], ["O", 0.9613, 0.2043, 0.5446], ["Zr", 0.8406, 0.2255, 0.8164], ["Zr", 0.0382, 0.8933, 0.7462], ["Zr", 0.216, 0.4964, 0.8149], ["O", 0.8517, 0.9528, 0.7525], ["N", 0.4023, 0.9219, 0.8334], ["Zr", 0.6761, 0.3192, 0.7321], ["O", 0.2894, 0.767, 0.5033], ["Zr", 0.7136, 0.8263, 0.7643], ["Zr", 0.341, 0.2757, 0.5763], ["O", 0.4089, 0.7584, 0.7068], ["O", 0.1244, 0.86, 0.622], ["Zr", 0.8303, 0.6201, 0.7031], ["N", 0.5382, 0.9676, 0.6571], ["O", 0.2136, 0.1132, 0.5968], ["N", 0.9823, 0.5021, 0.7295], ["N", 0.8304, 0.9825, 0.6517], ["Zr", 0.4178, 0.3075, 0.7845], ["O", 0.1739, 0.0684, 0.8523], ["O", 0.7305, 0.3267, 0.8861], ["O", 0.3119, 0.2256, 0.8932], ["O", 0.4836, 0.9373, 0.4941], ["Zr", 0.1253, 0.2396, 0.8462], ["Zr", 0.1531, 0.1515, 0.6651], ["Zr", 0.8834, 0.4074, 0.9093], ["N", 0.7037, 0.786, 0.5132], ["Zr", 0.1299, 0.626, 0.7257], ["Zr", 0.5463, 0.7813, 0.6643], ["O", 0.5604, 0.2201, 0.9628], ["Zr", 0.7724, 0.9179, 0.8834], ["O", 0.4806, 0.5366, 0.6769], ["O", 0.4207, 0.1244, 0.7762], ["O", 0.9337, 0.8481, 0.8721], ["Zr", 0.5197, 0.8137, 0.541], ["Zr", 0.4928, 0.1065, 0.7106], ["N", 0.7698, 0.5183, 0.9457], ["O", 0.6236, 0.5467, 0.5936], ["Zr", 0.8189, 0.9273, 0.5321], ["O", 0.1949, 0.2845, 0.7122], ["O", 0.3793, 0.3626, 0.98], ["O", 0.5188, 0.0673, 0.8843], ["O", 0.2687, 0.9516, 0.9378], ["N", 0.1596, 0.5969, 0.4691], ["Zr", 0.8833, 0.3728, 0.5389], ["O", 0.8548, 0.2622, 0.7473], ["Zr", 0.0298, 0.7082, 0.8897]]}, "structure_after_r2scan": {"lattice_angstrom": [[11.106, 0.0, 0.0], [0.0, 11.106, 0.0], [0.0, 0.0, 30.93]], "sites_fractional": [["Si", 0.9948, 0.0149, 0.442], ["Ge", 0.2304, 0.2161, 0.4575], ["Si", 0.0382, 0.506, 0.4519], ["Ge", 0.2235, 0.7361, 0.448], ["Si", 0.5274, 0.0111, 0.4512], ["Ge", 0.7129, 0.2518, 0.449], ["Si", 0.5003, 0.5163, 0.4378], ["Ge", 0.7179, 0.725, 0.4582], ["Si", 0.1272, 0.3654, 0.4063], ["Ge", 0.3771, 0.1151, 0.4089], ["Si", 0.1102, 0.8747, 0.4031], ["Ge", 0.3732, 0.6446, 0.3997], ["Si", 0.6073, 0.3738, 0.398], ["Ge", 0.8687, 0.143, 0.4031], ["Si", 0.628, 0.8717, 0.4062], ["Ge", 0.8819, 0.6204, 0.4133], ["Si", 0.0037, 0.2537, 0.3585], ["Ge", 0.2465, 0.9966, 0.3605], ["Si", 0.9943, 0.7435, 0.3604], ["Ge", 0.248, 0.4979, 0.36], ["Si", 0.4916, 0.2406, 0.3581], ["Ge", 0.7488, 0.0009, 0.36], ["Si", 0.5075, 0.7579, 0.3575], ["Ge", 0.7509, 0.5017, 0.3613], ["Si", 0.1223, 0.125, 0.3142], ["Ge", 0.3778, 0.375, 0.3142], ["Si", 0.1223, 0.625, 0.3142], ["Ge", 0.3778, 0.875, 0.3142], ["Si", 0.6223, 0.125, 0.3142], ["Ge", 0.8778, 0.375, 0.3142], ["Si", 0.6223, 0.625, 0.3142], ["Ge", 0.8778, 0.875, 0.3142], ["Si", 0.0027, 0.0, 0.2693], ["Ge", 0.2472, 0.25, 0.2693], ["Si", 0.0027, 0.5, 0.2693], ["Ge", 0.2472, 0.75, 0.2693], ["Si", 0.5027, 0.0, 0.2693], ["Ge", 0.7472, 0.25, 0.2693], ["Si", 0.5027, 0.5, 0.2693], ["Ge", 0.7472, 0.75, 0.2693], ["Si", 0.1223, 0.375, 0.2244], ["Ge", 0.3778, 0.125, 0.2244], ["Si", 0.1223, 0.875, 0.2244], ["Ge", 0.3778, 0.625, 0.2244], ["Si", 0.6223, 0.375, 0.2244], ["Ge", 0.8778, 0.125, 0.2244], ["Si", 0.6223, 0.875, 0.2244], ["Ge", 0.8778, 0.625, 0.2244], ["Si", 0.0027, 0.25, 0.1795], ["Ge", 0.2472, 0.0, 0.1795], ["Si", 0.0027, 0.75, 0.1795], ["Ge", 0.2472, 0.5, 0.1795], ["Si", 0.5027, 0.25, 0.1795], ["Ge", 0.7472, 0.0, 0.1795], ["Si", 0.5027, 0.75, 0.1795], ["Ge", 0.7472, 0.5, 0.1795], ["Si", 0.1223, 0.125, 0.1347], ["Ge", 0.3778, 0.375, 0.1347], ["Si", 0.1223, 0.625, 0.1347], ["Ge", 0.3778, 0.875, 0.1347], ["Si", 0.6223, 0.125, 0.1347], ["Ge", 0.8778, 0.375, 0.1347], ["Si", 0.6223, 0.625, 0.1347], ["Ge", 0.8778, 0.875, 0.1347], ["Si", 0.0014, 0.0039, 0.089], ["Ge", 0.2494, 0.2463, 0.0887], ["Si", 0.0034, 0.5003, 0.0884], ["Ge", 0.2419, 0.7528, 0.0897], ["Si", 0.5036, 0.0008, 0.0882], ["Ge", 0.7494, 0.2471, 0.0873], ["Si", 0.5064, 0.4955, 0.0934], ["Ge", 0.7497, 0.7505, 0.0894], ["Si", 0.1237, 0.3719, 0.0435], ["Ge", 0.378, 0.1215, 0.0409], ["Si", 0.1181, 0.8796, 0.043], ["Ge", 0.3797, 0.6194, 0.053], ["Si", 0.6205, 0.3787, 0.0453], ["Ge", 0.883, 0.1255, 0.04], ["Si", 0.6297, 0.8801, 0.0438], ["Ge", 0.8872, 0.6338, 0.0433], ["Si", 0.0261, 0.2357, 0.9964], ["Ge", 0.2262, 0.0152, 0.9931], ["Si", 0.9913, 0.7733, 0.9957], ["Ge", 0.2789, 0.4796, 0.0035], ["Si", 0.4826, 0.2725, 0.0018], ["Ge", 0.7742, 0.9795, 0.9933], ["Si", 0.5056, 0.7383, 0.0112], ["Ge", 0.7351, 0.5242, 0.0023], ["O", 0.5522, 0.9376, 0.752], ["O", 0.0977, 0.0987, 0.4672], ["O", 0.9634, 0.3167, 0.9589], ["O", 0.4045, 0.7911, 0.979], ["Zr", 0.5968, 0.4783, 0.5258], ["Zr", 0.3471, 0.3918, 0.9028], ["Zr", 0.2782, 0.7264, 0.9361], ["Zr", 0.6303, 0.1859, 0.5441], ["O", 0.5269, 0.4407, 0.9069], ["N", 0.719, 0.322, 0.5026], ["N", 0.4843, 0.1172, 0.5842], ["Zr", 0.9383, 0.8277, 0.6434], ["Zr", 0.3933, 0.9984, 0.6205], ["O", 0.0623, 0.9343, 0.5372], ["O", 0.0107, 0.1687, 0.7948], ["O", 0.4283, 0.4592, 0.4792], ["Zr", 0.3777, 0.8502, 0.7657], ["Zr", 0.5075, 0.769, 0.8496], ["N", 0.9624, 0.4343, 0.6002], ["N", 0.3065, 0.4901, 0.7467], ["O", 0.7901, 0.3959, 0.8083], ["N", 0.6558, 0.6913, 0.7219], ["N", 0.4806, 0.2819, 0.7188], ["N", 0.7293, 0.0349, 0.5588], ["O", 0.5912, 0.7736, 0.5952], ["Zr", 0.6852, 0.064, 0.6282], ["O", 0.7443, 0.0853, 0.8542], ["N", 0.4507, 0.7018, 0.7914], ["N", 0.0494, 0.9914, 0.6977], ["O", 0.945, 0.5447, 0.8707], ["Zr", 0.4852, 0.5888, 0.7392], ["O", 0.5056, 0.3378, 0.5492], ["O", 0.2693, 0.4302, 0.5579], ["N", 0.9816, 0.2196, 0.676], ["O", 0.5975, 0.6357, 0.9893], ["O", 0.2118, 0.3073, 0.6262], ["O", 0.9847, 0.4352, 0.4934], ["N", 0.2596, 0.208, 0.5153], ["N", 0.8491, 0.6783, 0.7739], ["Zr", 0.1417, 0.4725, 0.606], ["N", 0.7847, 0.6982, 0.6469], ["O", 0.4336, 0.3283, 0.6314], ["Zr", 0.6088, 0.4217, 0.8422], ["O", 0.2478, 0.2879, 0.8001], ["N", 0.7413, 0.4298, 0.6829], ["O", 0.5364, 0.2479, 0.8363], ["O", 0.4, 0.4412, 0.8378], ["Zr", 0.3326, 0.3781, 0.6849], ["N", 0.7393, 0.0341, 0.9397], ["O", 0.6382, 0.5963, 0.855], ["N", 0.0779, 0.7161, 0.9555], ["O", 0.7748, 0.5342, 0.5388], ["O", 0.6128, 0.1235, 0.4705], ["Zr", 0.8727, 0.0792, 0.704], ["O", 0.2031, 0.8023, 0.7496], ["O", 0.9538, 0.2631, 0.869], ["O", 0.186, 0.4162, 0.8732], ["Zr", 0.037, 0.3031, 0.7416], ["O", 0.3549, 0.8553, 0.5788], ["N", 0.6593, 0.8738, 0.8289], ["N", 0.6862, 0.1647, 0.6858], ["O", 0.2734, 0.5384, 0.9489], ["O", 0.1933, 0.7304, 0.8785], ["Zr", 0.6122, 0.6042, 0.9205], ["O", 0.5696, 0.4368, 0.7746], ["O", 0.8799, 0.8581, 0.9784], ["O", 0.174, 0.6311, 0.5673], ["Zr", 0.5664, 0.0463, 0.816], ["Zr", 0.2919, 0.5652, 0.5166], ["Zr", 0.5911, 0.41, 0.6357], ["O", 0.1055, 0.6129, 0.7917], ["Zr", 0.1774, 0.813, 0.5653], ["O", 0.6748, 0.1618, 0.7781], ["O", 0.8953, 0.9504, 0.4723], ["O", 0.0583, 0.3905, 0.8026], ["Zr", 0.7461, 0.6737, 0.5821], ["Zr", 0.9297, 0.5331, 0.8002], ["N", 0.7287, 0.2776, 0.5986], ["Zr", 0.1104, 0.1108, 0.5388], ["Zr", 0.6414, 0.1643, 0.9089], ["N", 0.9953, 0.7265, 0.6996], ["O", 0.6167, 0.5849, 0.4628], ["O", 0.1991, 0.5252, 0.6653], ["O", 0.6482, 0.7824, 0.9099], ["O", 0.8929, 0.7901, 0.577], ["O", 0.4639, 0.6314, 0.5317], ["O", 0.4301, 0.6791, 0.9019], ["N", 0.3341, 0.0735, 0.6782], ["Zr", 0.3209, 0.0301, 0.8824], ["Zr", 0.8636, 0.3305, 0.6432], ["O", 0.1227, 0.1366, 0.9777], ["O", 0.9704, 0.2109, 0.5456], ["Zr", 0.8388, 0.2119, 0.816], ["Zr", 0.0324, 0.8644, 0.7419], ["Zr", 0.2272, 0.4822, 0.8103], ["O", 0.8527, 0.9398, 0.7521], ["N", 0.3986, 0.9141, 0.8319], ["Zr", 0.6788, 0.3082, 0.7324], ["O", 0.2825, 0.7649, 0.5025], ["Zr", 0.7236, 0.8134, 0.7696], ["Zr", 0.3466, 0.2581, 0.5752], ["O", 0.4299, 0.7479, 0.7034], ["O", 0.1113, 0.8376, 0.6216], ["Zr", 0.8255, 0.6086, 0.7049], ["N", 0.5492, 0.9559, 0.6569], ["O", 0.2149, 0.0911, 0.5961], ["N", 0.9835, 0.4843, 0.7286], ["N", 0.8308, 0.9756, 0.6499], ["Zr", 0.4219, 0.2928, 0.7842], ["O", 0.1712, 0.0615, 0.8525], ["O", 0.73, 0.3197, 0.8854], ["O", 0.3103, 0.2175, 0.8938], ["O", 0.4798, 0.9351, 0.4921], ["Zr", 0.1255, 0.2341, 0.8463], ["Zr", 0.1568, 0.1315, 0.6644], ["Zr", 0.8828, 0.4002, 0.9088], ["N", 0.7008, 0.7807, 0.515], ["Zr", 0.1306, 0.6026, 0.7219], ["Zr", 0.5811, 0.7732, 0.6663], ["O", 0.5543, 0.2174, 0.9616], ["Zr", 0.7597, 0.9078, 0.8869], ["O", 0.4833, 0.5145, 0.6769], ["O", 0.4237, 0.11, 0.7756], ["O", 0.9194, 0.8375, 0.8762], ["Zr", 0.5006, 0.8054, 0.5378], ["Zr", 0.4992, 0.0906, 0.711], ["N", 0.7687, 0.5136, 0.9452], ["O", 0.6081, 0.5333, 0.591], ["Zr", 0.8367, 0.9139, 0.5323], ["O", 0.1972, 0.2657, 0.7106], ["O", 0.3751, 0.3585, 0.9804], ["O", 0.5141, 0.0562, 0.8839], ["O", 0.2623, 0.9497, 0.9398], ["N", 0.158, 0.5915, 0.4676], ["Zr", 0.8804, 0.3733, 0.5405], ["O", 0.8569, 0.2455, 0.7463], ["Zr", 0.0243, 0.7047, 0.8924]]}, "definitions": "The barrier for holes is the channel's valence edge less the insulator's, and that for electrons is the insulator's conduction edge less the channel's. By our own rule, the glass's valence edge passes over one filled level for every 20 anions, which in oxides usually puts it 0.2 to 0.7 eV under the highest, and with nitrogen can put it further. Its conduction edge passes over up to as many empty levels that are spread over fewer than ten atoms.", "run_times": ["r²SCAN and HSE06 on the channel's crystal in our DFT code (8 atoms): 40 s on 16 vCPUs (AMD EPYC).", "melt, quench and vibrations of the glass with PET-MAD, 6 runs (104 atoms): 971 to 1,063 s each on 4 vCPUs (Intel Xeon).", "r²SCAN relaxation of the glass in our DFT code, 6 runs (104 atoms): 170 to 737 s each on 16 vCPUs (AMD EPYC, Intel Xeon).", "levels of the glass in our DFT code, once with HSE06 and twice with dielectric-dependent PBE0, 6 runs (104 atoms): 196 to 288 s each on 16 vCPUs (AMD EPYC).", "melt and quench of the insulator on the channel with PET-MAD, 10 runs (225 atoms): 432 to 1,159 s each on 16 vCPUs (AMD EPYC, Intel Xeon).", "r²SCAN relaxation of the stack in our DFT code, 10 runs (225 atoms): 175 to 438 s each on 16 vCPUs (AMD EPYC, Intel Xeon)."]}